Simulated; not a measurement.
{"film": "amorphous In–Ga–Zn oxide (In:Ga:Zn = 1:1:2)", "defect": "an oxygen vacancy", "method": "Plane-wave PAW DFT in VASP 6.6.1, with the potentials In_d, Ga_d_GW, Zn, O and H, at 450 eV, in a periodic amorphous cell of about 72 metal atoms, made self-consistent at the one k-point (¼, ¼, ¼). Each run begins with a rough one in PBEsol, which in a charged cell gives a BRMIX warning, as it starts from neutral atoms. Every run is a single point at a structure that r²SCAN relaxed in our DFT code, in a cell that a learned potential had quenched. A defect's structure is a minimum from a search about one site. It needn't be the lowest there, nor its charge the stable one. The cell has one defect for about 100 O, and a uniform background cancels any charge. Its O are matched to the perfect film's by the least movement, which also names any vacant site, and a distance from the defect is from the nearest of that site and its H. r²SCAN and LAK are meta-GGAs, and HSE06 is a screened hybrid. A shift is a core electron's binding energy, as XPS sees it, less its element's mean in the perfect cell. An initial-state shift has no hole, and is that of the depth of r²SCAN's 1s level, for the metals too. A shift with the hole comes from the cost in total energy of taking an electron from one atom's O 1s, In 3d, Ga 2p or Zn 2p shell and out of the cell, while the valence electrons relax, without spin, and the atoms and the other core electrons are held. That cost less the 1s level's depth is set against its mean over eight O, or two atoms of that metal, drawn at random from the perfect cell, and the difference is added to the initial-state shift. A defect's cell is aligned with the perfect one on the levels of the half of the atoms that lie furthest from the defect. The atoms described are any hydroxyl's O, the nearest metal to any H on metal and, where electrons are trapped, the nearby metal or pair of metals whose spheres gain most s electrons in r²SCAN. Beside an H, those must also match the metals that hold the electrons in our DFT code. If that leaves no O or no metal, the most changed one is added, which is that within 4 Å whose 1s level the defect moves most, up or down. In, Ga and Zn count as bonded to O within 2.65, 2.35 and 2.5 Å, and to H within 2.45, 2.2 and 2.25, and H to O within 1.3.", "film's_making": "The film is modelled by 8 cubic, periodic and stoichiometric cells of 162 atoms, with no surface and no hydrogen of their own. A learned potential cooled each from a melt, at 30 K/ps from 1,900 to 700 K, at no pressure. Most compositions were cooled more slowly, but those like this one then tend to crystallise. r²SCAN relaxed the cells to zero pressure, though a cube keeps a shear stress of about 1 GPa, and aged them: it put a vacancy (neutral, and +2) or a proton at each O, or a hydride beside each metal atom, relaxed, undid that and relaxed again, and kept any form that was over 0.04 eV lower with no O–O or metal–metal bond. A wider search can still find lower ones. A sputtered or ALD film isn't made so, and its structure may differ.", "known_errors": "An initial-state shift can have the wrong sign beside a defect: in our first 450 or so defects, r²SCAN's hole added 0.4 to 1.0 eV at a hydroxyl, and took 0.3 to 1.0 eV from a metal with trapped electrons, 0.2 ± 0.1 from a hydride's metal and 0.1 ± 0.2 from an O beside a vacancy. Beside a charged defect that was alone, with no free carriers, the shifts would be roughly 0.2 eV higher for each positive charge and lower for each negative one, which can be 100% of them, and that isn't added. The few drawn atoms leave the zero of the shifts with a hole unsure by about 0.04 eV, or 8% of a shift of 0.5 eV. In five defects' cells, a cutoff of 600 eV or four k-points moved r²SCAN's shifts by at most 0.01 eV, or 2% of their mean size. Between gases, such shifts were within about 5% of those of PySCF with all electrons, though each metal had only two or three gases. No larger cell was tried, and no second code has repeated a film.", "lab_check": "Against hydroxyls' measured O 1s shifts in eight crystalline hydroxides and oxyhydroxides, r²SCAN's were 14% (0.16 eV) off on average, mostly too small, which passes our bar of 25%. LAK's and HSE06's were 12% off. In amorphous InGaZnO₄, ZnGa₂O₄ and ZnAl₂O₄, seven separations of O 1s from a metal's line, less the same in that metal's own oxide, were 92% (0.23 eV) off in r²SCAN, which misses that bar, though the sources themselves scatter by 0.1 to 0.3 eV. The shifts of metal–metal bonds in GaSe and InSe had the right sign and were 33% too small, but are too few for a test. No shift at a vacancy or a hydride was checked.", "series": "XPS shifts: oxygen vacancies in amorphous In–Ga–Zn oxide (In:Ga:Zn = 1:1:2)", "cell": {"name": "cell 2, site 126", "atoms_with_no_defect": "In18 Ga18 Zn36 O90", "side_Å": 12.79, "film's_density_g/cm³": 5.67}, "charge": "+2", "metals_about_the_vacant_site_in_the_perfect_film": "In3Zn", "atoms_within_4_Å_of_the_defect_or_described_below,_by_their_numbers_in_this_cell,_xyz_in_Å": "the vacant site: 0.00 0.00 0.00; O 137: -0.15 -0.23 1.94; In 3: 0.75 -1.11 -1.61; O 119: -1.25 -1.48 -0.91; In 2: -2.03 -0.50 0.80; Zn 58: 1.59 -0.83 1.66; O 94: -1.96 1.75 -0.06; O 96: -0.53 0.33 -2.67; In 17: -0.75 2.17 -1.63; O 122: 2.31 0.21 -1.69; O 131: 0.87 -3.20 -0.87; Zn 64: -1.88 -1.08 -2.75; O 144: 1.27 2.97 -1.40; O 77: 3.30 -0.55 1.15; O 80: -1.82 -2.64 1.60; O 102: 1.50 -2.82 1.95; In 15: -1.14 1.06 3.50; In 4: -1.39 -3.56 -0.40; O 132: -3.03 0.39 2.46; In 1: -0.23 -2.29 3.21; Zn 41: -1.70 3.35 1.24", "about_this_form": ["The film doesn't go back once this defect is undone, so its changes include a lasting rearrangement."], "atoms": [{"line": "O 1s of atom 102", "is": "the most changed O within 4 Å", "neighbours_(and_how_many_O_each_metal_has)": "Ga at 1.84 Å (4 O), Zn at 2.01 Å (3 O), Zn at 2.10 Å (4 O), In at 2.21 Å (6 O)", "from_the_defect_Å": 3.74, "in_the_perfect_film": "Ga at 1.87 Å (4 O), Zn at 1.99 Å (3 O), Zn at 2.14 Å (4 O), In at 2.17 Å (6 O)", "moved_from_there_Å": 0.24, "initial-state_shift_in_r²SCAN_eV": -0.03, "of_which_the_change_from_the_perfect_film_eV": -0.65, "shift_with_the_hole_eV": {"r²SCAN": -0.03, "LAK": -0.04, "HSE06": -0.03}}, {"line": "Zn 2p of atom 58", "is": "the most changed metal within 4 Å", "neighbours": "O at 1.80, 1.87 and 2.01 Å; nearest metal In at 2.81 Å", "from_the_defect_Å": 2.45, "in_the_perfect_film": "O at 1.88, 1.89, 1.97 and 2.14 Å; nearest metal In at 3.04 Å", "moved_from_there_Å": 0.5, "initial-state_shift_in_r²SCAN_eV": 0.9, "of_which_the_change_from_the_perfect_film_eV": 0.83, "shift_with_the_hole_eV": {"r²SCAN": 0.64, "LAK": 0.64, "HSE06": 0.7}}], "other_atoms_within_4_Å": {"columns": "the atom (and its neighbours), its distance from the defect in Å, its initial-state shift in r²SCAN, and the change in that from the perfect film, in eV", "rows": ["O 137 (In3Zn) 1.96 0.23 0.43", "In 3 (5 O) 2.09 0.41 0.20", "O 119 (In3Zn) 2.14 0.39 0.07", "In 2 (6 O) 2.24 -0.17 -0.40", "O 94 (In2Zn2) 2.63 0.46 0.22", "O 96 (In2Zn2) 2.74 0.28 -0.12", "In 17 (4 O, was 5 O) 2.82 0.76 0.36", "O 122 (In3) 2.87 -0.28 -0.01", "O 131 (In2GaZn, was In2Ga) 3.43 0.15 -0.14", "Zn 64 (4 O) 3.50 0.53 -0.27", "O 144 (In3Ga) 3.52 0.82 0.11", "O 77 (GaZn2, was InGaZn2) 3.54 -0.10 -0.37", "O 80 (In3Zn, was In2Zn2) 3.59 -0.17 -0.14", "In 15 (6 O) 3.83 0.06 0.34", "In 4 (6 O, was 5 O) 3.84 0.26 -0.16", "O 132 (In2Zn2) 3.92 -0.15 -0.14", "In 1 (6 O) 3.95 -0.36 -0.18", "Zn 41 (4 O) 3.95 -0.07 -0.12"]}, "initial-state_shifts_in_r²SCAN_of_the_cell's_89_O": {"mean_change_from_the_perfect_film_of_the_11_within_4_Å_eV": -0.07, "greatest_eV": {"here": 1.08, "at_the_same_sites_in_the_perfect_film": 0.83}, "number_over_+0.8_eV": {"here": 2, "at_the_same_sites_in_the_perfect_film": 2}}, "rough_addition_to_the_shifts_beside_the_defect_if_it_were_alone,_with_no_background_or_free_carriers,_as_a_point_charge_in_the_film's_calculated_static_permittivity_eV": 0.46, "mean_seconds_for_one_hole_on_16_vCPUs,_with_the_last_two_starting_from_r²SCAN's_orbitals": {"the start in PBEsol": 222, "r²SCAN": 330, "LAK": 335, "HSE06": 1982}, "run_times": ["r²SCAN ground state, with core levels and field gradients, in VASP, 2 runs (161 to 162 atoms): 608 to 656 s each on 16 vCPUs (AMD EPYC, Intel Xeon).", "single points with a core hole in r²SCAN, then LAK, then HSE06, in VASP, 2 runs (161 atoms): 2,681 to 3,063 s each on 16 vCPUs (Intel Xeon).", "LAK ground state, with core levels and field gradients, in VASP (161 atoms): 608 s on 16 vCPUs (AMD EPYC).", "HSE06 ground state, with core levels and field gradients, in VASP (161 atoms): 3,337 s on 16 vCPUs (AMD EPYC)."]}